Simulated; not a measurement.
{"formula": "MgHgS2", "space_group": "R-3m", "property": "band gap", "method": {"name": "HSE06, without phonons or spin–orbit coupling, but for the values that name the coupling", "program": "dft", "known_error": "In our tests on 150 semiconductors to which it gave 1 to 4 eV, HSE06 missed the measured gap by 0.3 eV on average, and was up to about 1 eV too narrow in ionic ones."}, "notes": ["HSE06's band edges were sought on its k-mesh, at points where the ground state's bands lie at or near their edges, and where its own levels pointed to a narrower gap. So a place that symmetry doesn't fix is usually taken from those bands, and is only rough.", "The change that spin–orbit coupling makes to the gap is from HSE06 made self-consistent with it.", "In our tests on 16 gaps under 4 eV, HSE06 with the coupling was 0.2 eV narrower than measured on average, and it can be 1 eV narrower in an ionic crystal.", "Coordinates of k are in the reciprocal axes of the conventional cell."], "caution": "The crystal's structure or ground state is in some doubt; see the notes after the results.", "structure": {"cell": {"a": 3.943, "c": 21.51}, "sites": [["Mg", "3a", 0, 0, 0], ["Hg", "3b", 0, 0, 0.5], ["S", "6c", 0, 0, 0.3924]], "relaxed_in": "r²SCAN", "starting_structure": "a calculated one from the Alexandria database"}, "values": {"band_gap_eV": 2.54, "gap_type": "indirect", "valence_top_at": "near k = (0, 0.1, 1.25)", "conduction_bottom_at": "Γ", "least_direct_gap_eV": 3.02, "least_direct_gap_at": "near k = (0, 0.02, 0.08)", "band_gap_with_spin_orbit_eV": 2.46, "least_direct_gap_with_spin_orbit_eV": 3.02}, "ground_state": {"method": "r²SCAN", "program": "dft", "energy_above_hull_meV_per_atom": 68, "band_gap_eV": 1.93, "band_gap_with_spin_orbit_eV": 1.9, "magnetic_order": "none"}, "notes_on_the_results": {"notes": ["The remaining notes are on the crystal's structure and ground state.", "Another structure of this formula, one from Alexandria in space group Pna2_1, lies 33 meV per atom below the crystal."]}, "run_times": {"this_property": ["HSE06 single point with band energies, 2 runs (4 atoms): 6 s (49 k-points, bands at 4 k-points) and 12 s (108 k-points, bands at 7 k-points) on 16 vCPUs (AMD EPYC).", "HSE06+SOC single point with band energies (4 atoms, 49 k-points, bands at 4 k-points): 32 s on 16 vCPUs (AMD EPYC).", "Together these used 13 vCPU-minutes."]}}